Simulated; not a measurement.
{"material": "amorphous SiO₂/largely crystalline HfO₂ with an oxide layer of 50% Dy and 50% Ra", "family": "dipole layers between amorphous silica and largely crystalline hafnia", "design": {"dopant": "Dy", "codopant": "Ra", "share": 50}, "added_cations_1e14_per_cm2": {"Dy": 3.63, "Ra": 3.63}, "method": "Learned potentials made this structure. NEP89 quenched the two films, and PET-MAD relaxed them, and then, with every mass set to 25 u, melted the middle of the stack at 5000 K, held it at 3200 K for 4.5 ps, cooled it to 1400 K in 9 ps and then to 100 K, and relaxed it. r²SCAN in our DFT code at 500 eV (PAW, Γ point, dipole correction) then relaxed it for up to 12 steps, towards 0.12 eV/Å. Atoms tagged 0 stayed where the potentials put them, and those tagged 2 moved as one body. The undoped stacks' and crystalline oxides' values were calculated beforehand in our DFT code, with the same PAW files. A threshold shift is the vacuum step of a blank, which is the same stack with a layer of HfO₂, less this stack's. The learned potential is poor for open 4f shells, so it melted Y in place of Dy, and only the DFT relaxation tells the two apart. There Dy is trivalent, with its 4f electrons held in the core, so their levels are left out of the gap.", "check_against_measurements": "This method missed its check: for six elements, differences between mean shifts were 0.32 V off, where 0.25 was allowed and predicting no change gives 0.44. That supports a large change's direction, and not its size. The other quantities are unchecked. Measured with Dy alone, in other stacks: about −0.25 V from a 1 nm cap, of which an unknown share reached the interface (Van Elshocht et al., Journal of Vacuum Science and Technology B 27, 209, 2009). No measured shift was compared for Ra.", "limits": "There is no silicon channel, gate metal or fixed charge, and the layer was put at the interface by hand. The potentials have no explicit long-range electrostatics. PET-MAD's energies favour large dipoles more than r²SCAN's do, so it probably exaggerates differences between layers. The slab's free faces can set its gap. The melt's height is fixed by an assumed volume for each oxide, which the added thickness mostly repeats.", "note": "This is one small glass. Its step scatters from glass to glass by 0.6 to 1.2 V, depending on the layer, so only the mean of many is a prediction. A state's shares are as our DFT code divides it among the atoms, and another division would give other shares.", "caution": "Some of these results are doubtful; see the notes after them.", "zero_of_the_shifts": "The blank only adds HfO₂ to HfO₂, which should shift nothing, yet its vacuum step lies 0.26 ± 0.05 V from that of the stack with no layer, for an unknown cause. So the zero of these shifts is unsure by about that much, and those from the blank were mostly more negative than the measured ones.", "threshold_shift_of_all_cells_V": {"mean": -0.805, "standard_error": 0.084, "cells": 126, "mean_from_the_stack_with_no_layer": -0.534}, "r2SCAN": {"vacuum_step_hafnia_less_silica_eV": -0.837, "slab_gap_eV": 3.898, "highest_filled_state_shares": {"Si": 0.0, "O": 0.92, "Hf": 0.03, "Dy": 0.02, "Ra": 0.02}, "lowest_empty_state_shares": {"Si": 0.02, "O": 0.51, "Hf": 0.14, "Dy": 0.23, "Ra": 0.09}, "threshold_shift_V": -0.996, "largest_force_left_eV_per_angstrom": 0.098, "dopants": {"Dy": {"effective_coordination_number": 5.36, "oxygen_bond_angstrom": 2.258, "share_of_its_oxygens_on_Si": 0.29, "share_of_its_oxygens_on_Hf": 0.59}, "Ra": {"effective_coordination_number": 5.22, "oxygen_bond_angstrom": 2.758, "share_of_its_oxygens_on_Si": 0.25, "share_of_its_oxygens_on_Hf": 0.65}}, "Si_O_Si_bridges": 45, "oxygens_on_one_Si": 6, "O_O_bonds": 0}, "structure_from_the_learned_potentials": {"cell_angstrom": [10.5, 10.5, 30.0], "elements": "Si O O O O Si O Si O O O O O O O O Si O O O O Si Si O Si Si Si Si O O O O O O O O O Si O O O Si Si O O O Si O Si Si Si Si O O Si O O O O O O O Si Si O O Si Si O Si O O Hf O O O Hf O O Hf O Hf Hf Hf O O O Hf Hf Hf O O O O O O O O O O O Hf O Hf Hf O O O Hf Hf O Hf O Hf O O O O O Hf Hf O O O O O Hf O O O O Hf Hf O Hf O O O O O O O Hf Hf Dy O O Ra Dy Ra O O O Dy O O Ra Dy O O O Ra", "tags": "111110011001101000000000011101110111111111001001100110110110101100000001212111111121211212121212122122221121111111212222212221112212211122221222111111111111111111", "positions_angstrom": [[1.651, 9.539, 11.616], [6.442, 4.342, 11.682], [8.118, 10.308, 12.73], [1.951, 7.906, 11.509], [4.29, 0.495, 10.419], [8.188, 0.898, 6.95], [1.486, 5.811, 5.301], [4.344, 2.119, 10.714], [0.046, 6.226, 12.369], [5.612, 6.841, 7.298], [10.018, 4.666, 8.56], [8.22, 3.298, 10.028], [10.075, 6.246, 15.117], [2.063, 1.444, 7.921], [8.734, 8.976, 10.577], [3.98, 1.221, 5.972], [5.26, 0.381, 6.543], [0.76, 6.857, 7.616], [5.217, 0.581, 8.144], [10.128, 4.132, 6.054], [8.543, 2.496, 7.277], [6.962, 6.324, 8.096], [1.515, 7.2, 6.21], [6.756, 0.891, 6.138], [4.861, 9.972, 9.252], [1.394, 6.378, 11.447], [9.708, 2.686, 10.437], [8.635, 1.335, 13.043], [9.312, 0.175, 5.976], [5.52, 2.863, 9.825], [6.322, 6.874, 14.849], [2.383, 5.171, 11.912], [3.102, 7.544, 6.424], [0.15, 9.627, 12.316], [4.821, 2.321, 12.308], [2.746, 10.13, 12.603], [6.245, 9.386, 9.914], [6.932, 5.416, 14.645], [1.523, 10.32, 10.155], [10.274, 1.655, 9.312], [6.54, 5.367, 9.355], [6.045, 3.278, 12.804], [1.259, 4.335, 6.014], [4.125, 8.691, 8.559], [1.28, 6.042, 9.878], [7.865, 5.227, 7.231], [2.407, 1.551, 6.291], [8.863, 7.923, 13.201], [9.5, 6.438, 13.618], [0.943, 5.465, 8.437], [9.067, 4.085, 7.309], [7.748, 9.152, 9.285], [7.284, 2.275, 13.12], [0.387, 9.993, 7.84], [9.121, 9.139, 12.151], [9.171, 1.408, 14.548], [1.448, 0.438, 5.595], [9.48, 1.814, 11.788], [2.894, 2.82, 10.679], [7.754, 7.709, 8.529], [0.412, 3.696, 10.793], [8.077, 10.421, 8.295], [6.72, 3.958, 10.134], [1.81, 3.637, 11.657], [0.643, 8.482, 5.658], [5.111, 9.277, 6.219], [0.287, 9.986, 6.217], [4.492, 8.036, 7.102], [2.027, 2.975, 5.557], [0.948, 0.635, 8.841], [1.867, 4.512, 7.517], [1.502, 2.99, 13.043], [8.474, 9.705, 23.161], [1.147, 3.744, 19.591], [4.593, 9.698, 24.647], [3.683, 0.967, 19.025], [9.883, 0.804, 20.578], [6.035, 6.134, 20.943], [3.544, 8.36, 18.837], [10.172, 8.04, 20.472], [3.555, 6.156, 20.888], [4.671, 7.899, 20.503], [0.639, 0.944, 24.258], [2.168, 9.91, 19.31], [7.359, 0.956, 22.877], [6.122, 7.625, 18.923], [0.712, 6.356, 20.367], [5.891, 0.951, 24.271], [4.958, 4.023, 17.334], [3.231, 6.19, 23.166], [0.762, 9.727, 20.877], [1.784, 9.692, 24.685], [5.546, 1.069, 15.0], [4.594, 6.193, 24.648], [6.579, 9.763, 17.374], [1.786, 6.189, 24.685], [0.714, 8.628, 18.622], [7.039, 6.205, 24.699], [1.789, 2.69, 24.684], [8.939, 4.704, 18.852], [4.644, 4.449, 22.683], [0.642, 7.942, 24.262], [4.64, 0.946, 22.686], [0.641, 4.442, 24.261], [2.123, 2.511, 18.225], [3.439, 9.68, 21.04], [4.596, 2.701, 24.64], [3.691, 4.038, 18.864], [7.72, 2.776, 18.906], [7.442, 6.176, 19.556], [3.635, 2.733, 21.134], [4.806, 1.07, 20.663], [2.071, 0.463, 17.183], [10.237, 4.597, 20.556], [9.886, 0.956, 22.674], [9.016, 2.739, 20.803], [9.891, 7.95, 22.678], [4.644, 7.941, 22.689], [9.844, 9.705, 24.632], [5.89, 4.452, 24.273], [8.477, 6.205, 23.166], [0.831, 1.151, 19.247], [7.362, 7.953, 22.881], [7.039, 2.703, 24.693], [7.036, 9.703, 24.69], [8.689, 9.626, 20.993], [4.774, 4.438, 20.588], [6.172, 2.481, 20.351], [2.113, 0.942, 22.87], [9.845, 6.2, 24.639], [4.422, 5.817, 16.805], [8.475, 2.706, 23.162], [3.23, 9.692, 23.168], [8.409, 0.766, 19.068], [7.361, 9.456, 19.163], [8.191, 5.417, 13.584], [9.888, 4.453, 22.677], [2.117, 7.94, 22.876], [7.361, 4.458, 22.882], [2.113, 4.441, 22.871], [8.757, 6.208, 21.07], [9.847, 2.701, 24.634], [5.892, 7.949, 24.275], [3.229, 2.693, 23.163], [7.238, 2.258, 15.552], [3.674, 2.652, 16.699], [5.901, 9.782, 20.437], [5.248, 9.416, 13.368], [9.689, 4.459, 16.625], [2.572, 1.518, 14.474], [7.389, 4.641, 16.023], [8.785, 2.564, 17.149], [1.066, 3.512, 16.875], [5.427, 7.74, 16.716], [6.315, 4.562, 18.899], [5.865, 4.154, 14.165], [2.061, 6.316, 18.064], [4.649, 0.485, 16.914], [6.214, 2.293, 17.534], [8.66, 7.851, 19.004], [4.262, 9.14, 15.745], [10.145, 10.222, 16.678]]}, "structure_after_r2SCAN": {"cell_angstrom": [10.5, 10.5, 30.0], "elements": "Si O O O O Si O Si O O O O O O O O Si O O O O Si Si O Si Si Si Si O O O O O O O O O Si O O O Si Si O O O Si O Si Si Si Si O O Si O O O O O O O Si Si O O Si Si O Si O O Hf O O O Hf O O Hf O Hf Hf Hf O O O Hf Hf Hf O O O O O O O O O O O Hf O Hf Hf O O O Hf Hf O Hf O Hf O O O O O Hf Hf O O O O O Hf O O O O Hf Hf O Hf O O O O O O O Hf Hf Dy O O Ra Dy Ra O O O Dy O O Ra Dy O O O Ra", "tags": "111110011001101000000000011101110111111111001001100110110110101100000001212111111121211212121212122122221121111111212222212221112212211122221222111111111111111111", "positions_angstrom": [[1.678, 9.544, 11.592], [6.458, 4.358, 11.679], [8.142, 10.308, 12.684], [1.966, 7.919, 11.437], [4.322, 0.5, 10.42], [8.188, 0.898, 6.95], [1.486, 5.811, 5.301], [4.421, 2.118, 10.736], [0.09, 6.211, 12.314], [5.612, 6.841, 7.298], [10.018, 4.666, 8.56], [8.283, 3.327, 10.052], [10.144, 6.146, 15.048], [2.063, 1.444, 7.921], [8.75, 8.959, 10.553], [3.98, 1.221, 5.972], [5.26, 0.381, 6.543], [0.76, 6.857, 7.616], [5.217, 0.581, 8.144], [10.128, 4.132, 6.054], [8.543, 2.496, 7.277], [6.962, 6.324, 8.096], [1.515, 7.2, 6.21], [6.756, 0.891, 6.138], [4.861, 9.972, 9.252], [1.444, 6.385, 11.421], [9.772, 2.698, 10.444], [8.696, 1.318, 13.013], [9.312, 0.175, 5.976], [5.607, 2.83, 9.831], [6.464, 6.861, 14.904], [2.454, 5.199, 11.88], [3.102, 7.544, 6.424], [0.168, 9.63, 12.25], [4.917, 2.301, 12.32], [2.772, 10.121, 12.576], [6.247, 9.374, 9.899], [7.047, 5.404, 14.648], [1.558, 10.335, 10.129], [10.284, 1.67, 9.285], [6.56, 5.36, 9.351], [6.12, 3.283, 12.818], [1.259, 4.335, 6.014], [4.125, 8.691, 8.559], [1.328, 6.029, 9.855], [7.865, 5.227, 7.231], [2.407, 1.551, 6.291], [8.912, 7.898, 13.155], [9.553, 6.408, 13.572], [0.943, 5.465, 8.437], [9.067, 4.085, 7.309], [7.752, 9.15, 9.286], [7.4, 2.326, 13.1], [0.387, 9.993, 7.84], [9.148, 9.128, 12.128], [9.254, 1.372, 14.508], [1.448, 0.438, 5.595], [9.556, 1.795, 11.767], [2.997, 2.86, 10.676], [7.754, 7.709, 8.529], [0.499, 3.682, 10.78], [8.077, 10.421, 8.295], [6.769, 3.959, 10.147], [1.899, 3.649, 11.661], [0.643, 8.482, 5.658], [5.111, 9.277, 6.219], [0.287, 9.986, 6.217], [4.492, 8.036, 7.102], [2.027, 2.975, 5.557], [0.948, 0.635, 8.841], [1.867, 4.512, 7.517], [1.62, 3.001, 13.046], [8.713, 9.685, 23.146], [1.308, 3.725, 19.544], [4.832, 9.678, 24.632], [3.887, 0.975, 19.02], [10.089, 0.783, 20.568], [6.24, 6.114, 20.94], [3.764, 8.352, 18.792], [10.39, 8.029, 20.417], [3.759, 6.142, 20.869], [4.858, 7.903, 20.471], [0.878, 0.923, 24.243], [2.357, 9.883, 19.238], [7.598, 0.936, 22.862], [6.313, 7.615, 18.932], [0.891, 6.329, 20.353], [6.13, 0.931, 24.256], [5.137, 4.012, 17.33], [3.47, 6.169, 23.152], [0.973, 9.722, 20.854], [2.023, 9.671, 24.67], [5.698, 1.086, 14.984], [4.832, 6.172, 24.633], [6.741, 9.768, 17.389], [2.025, 6.168, 24.67], [0.905, 8.59, 18.622], [7.278, 6.184, 24.684], [2.028, 2.67, 24.669], [9.114, 4.674, 18.825], [4.882, 4.428, 22.668], [0.881, 7.922, 24.247], [4.879, 0.926, 22.671], [0.88, 4.421, 24.246], [2.328, 2.485, 18.213], [3.648, 9.661, 21.018], [4.836, 2.68, 24.625], [3.871, 4.025, 18.853], [7.901, 2.747, 18.894], [7.63, 6.159, 19.551], [3.85, 2.719, 21.124], [5.001, 1.039, 20.645], [2.305, 0.413, 17.234], [10.425, 4.583, 20.533], [10.125, 0.935, 22.659], [9.217, 2.718, 20.805], [10.13, 7.93, 22.663], [4.883, 7.921, 22.674], [10.083, 9.685, 24.617], [6.129, 4.431, 24.258], [8.716, 6.184, 23.151], [1.004, 1.142, 19.219], [7.601, 7.933, 22.866], [7.278, 2.682, 24.678], [7.275, 9.682, 24.675], [8.902, 9.601, 20.976], [4.958, 4.434, 20.565], [6.382, 2.426, 20.321], [2.352, 0.921, 22.855], [10.084, 6.179, 24.624], [4.59, 5.795, 16.799], [8.714, 2.685, 23.147], [3.468, 9.672, 23.153], [8.612, 0.743, 19.062], [7.55, 9.43, 19.151], [8.234, 5.41, 13.51], [10.127, 4.433, 22.662], [2.356, 7.92, 22.862], [7.6, 4.438, 22.867], [2.352, 4.42, 22.856], [8.949, 6.176, 21.054], [10.086, 2.681, 24.619], [6.131, 7.928, 24.26], [3.468, 2.673, 23.148], [7.391, 2.264, 15.522], [3.866, 2.64, 16.688], [6.111, 9.761, 20.439], [5.329, 9.428, 13.348], [9.874, 4.424, 16.632], [2.652, 1.471, 14.545], [7.568, 4.589, 15.98], [8.961, 2.534, 17.121], [1.224, 3.381, 16.819], [5.55, 7.747, 16.739], [6.494, 4.54, 18.901], [5.946, 4.165, 14.174], [2.249, 6.255, 18.056], [4.834, 0.482, 16.889], [6.405, 2.283, 17.521], [8.839, 7.829, 18.99], [4.404, 9.154, 15.75], [10.242, 10.528, 16.786]]}, "notes_on_the_results": {"known_limit": "Where our DFT code holds a lanthanide's 4f shell in the core, it uses pslibrary's PAW files with an added f projector. That projector was set by agreement with VASP, so a repeat in VASP isn't wholly independent. "}, "run_times": ["melt and quench of 2 cells with the learned potential PET-MAD, 64 runs (162 atoms): 3,016 to 5,166 s each on 4 vCPUs (AMD EPYC, Intel Xeon).", "r²SCAN relaxation in our DFT code, 126 runs (162 atoms): 286 to 3,027 s each on 16 vCPUs (AMD EPYC, Intel Xeon).", "HSE06 single point in our DFT code, 4 runs (162 atoms): 567 to 840 s each on 16 vCPUs (AMD EPYC)."]}